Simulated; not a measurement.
{"property": "core-level binding energies and their shifts (XPS)", "molecule": "HfCp2Me2", "molecule_name": "bis(cyclopentadienyl)dimethylhafnium", "structure_from": "One conformer of a single free molecule, which r²SCAN+rVV10 in our DFT code relaxed from the learned potential OrbMol's. Some such vapours are largely dimers, and some of these compounds may never have been made.", "series": ["Core levels of compounds of Hf, as free molecules, changing the ligands", "Core levels of the compounds MCp2Me2, as free molecules, changing the central atom M"], "definition": "A binding energy is the energy that takes one electron out of that atom's core shell, with the other electrons relaxed and the nuclei held, as in the main line of an X-ray photoelectron spectrum (XPS). It counts from the vacuum level. A shift is this line less the other, so that a positive one is a higher binding energy. Its initial-state part is the change in the depth of the shell's Kohn–Sham level without a hole, and its final-state part is the rest, which is negative where the hole is better screened. Satellites, multiplets and vibrations are left out.", "method": "Plane-wave PAW DFT in VASP 6.6.1, in r²SCAN, HSE06, RPBE and PBEsol, all on that one structure, with a cutoff of 450 eV, real-space projectors, Gaussian smearing of 0.05 eV and a cube 17 Å wide, with the Coulomb kernel cut off. The PAW files are Hf_sv_GW, C and H. Each energy is the difference of two self-consistent total energies, with and without the hole (ΔSCF). The hole is spherical and has no spin, and the rest of the core is frozen. The runs have no spin. The electron leaves the molecule. With a hole the bands' fillings are held, with few or no empty bands, so VASP's warnings of too few bands and of their order are expected. The energy is minimised until a step gains under 3 meV, or for at most 40 steps (twice, if those still gain over 30), in PBEsol from the ground state's orbitals, and then in each other functional from the last one's. That aims at the state which grows out of the ground state, though where the hole pulls an empty level down, electrons can drift into it. Charges are Bader's, from critic2, and count the hole's own. They're only a rough guide to a shift, since a hole makes its atom's basin swell, and the border between two atoms of one element moves easily.", "scale": "The calculation gives only differences, so each functional is made to match one measured line of each element, which no shift depends on: Hf 4f7/2 at 14.2 eV from the Fermi level in hafnium (as given by the X-Ray Data Booklet), with HSE06 made to match r²SCAN on HfCl4 gas instead; C 1s at 290.84 eV in CH4 gas (as given by Wang and Chong, 2025). ", "known_errors": "Our lab check was on free molecules. r²SCAN missed 90 measured shifts between two gases or two atoms of one by 0.14 eV on average, or 7% of their mean size (HSE06 by 0.16 eV, RPBE by 0.21 eV and PBEsol by 0.17 eV), and by 0.8 at most, and had the right sign in 86 of the 86 of 0.2 eV or more. That met our own marks. It didn't cover all of this molecule's elements. A transition metal's own line in a compound is less sure: r²SCAN missed 6 measured shifts of Ti, Cr, Fe and Co between gases by 0.45 eV on average, or 18% (HSE06 by 0.30 eV). The scale of Hf is set in a metallic crystal, and carries over to other materials less well. On such scales r²SCAN's binding energies of gases were off from measurements by -0.1 to +0.1 eV for Sn, -1.2 to -0.3 eV for Ti, -1.1 to -0.3 eV for Cr, +0.3 to +0.4 eV for Fe and +0.2 to +0.9 eV for Co (at most 0.3%), and no other element was tested. A distance between such a line and another element's has that error too, and shifts between like compounds should be surer. On the molecules by which we chose the PAW files, r²SCAN's shifts differed on average from those of all-electron PySCF, whose whole core relaxes, by 0.04 eV for Hf (2%; 3 molecules; 0.25 eV in the final-state part alone) and 0.05 eV for C (1%; 10 molecules; 0.03 eV in the final-state part alone). A line also depends on its structure: bonds 0.02 Å shorter moved one molecule's Hf 4f by 0.22 eV.", "lines": [{"line": "Hf 4f7/2", "atom": "Hf1", "which_is": "Hf bonded to 12 C", "atoms_like_it_with_itself": 1, "bond_lengths_ang": {"C": "2.24 to 2.53"}, "binding_energy_eV": {"r²SCAN": 20.96, "HSE06": 20.78, "RPBE": 20.78, "PBEsol": 20.79}, "shifts": [{"from": "free HfCl4's Hf bonded to 4 Cl", "eV": {"r²SCAN": -3.31, "HSE06": -3.49, "RPBE": -3.13, "PBEsol": -3.1}, "initial-state_part_in_r²SCAN_eV": -2.8, "final-state_part_in_r²SCAN_eV": -0.51}], "in_r²SCAN": {"bader_charge_without_and_with_the_hole_e": [2.11, 1.99]}}, {"line": "C 1s", "atom": "C2", "which_is": "C bonded to H, 2 C and Hf", "atoms_like_it_with_itself": 10, "bond_lengths_ang": {"H": [1.08], "C": [1.41, 1.41], "Hf": [2.52]}, "binding_energy_eV": {"r²SCAN": 290.16, "HSE06": 290.23, "RPBE": 290.07, "PBEsol": 290.25}, "shifts": [{"from": "free CH4's C bonded to 4 H", "eV": {"r²SCAN": -0.68, "HSE06": -0.61, "RPBE": -0.77, "PBEsol": -0.59}, "initial-state_part_in_r²SCAN_eV": 0.92, "final-state_part_in_r²SCAN_eV": -1.6}], "in_r²SCAN": {"bader_charge_without_and_with_the_hole_e": [-0.2, -1.28], "range_of_the_like_atoms'_initial-state_shifts_from_this_one_eV": [-0.09, 0.02]}}, {"line": "C 1s", "atom": "C3", "which_is": "C bonded to 3 H and Hf", "atoms_like_it_with_itself": 2, "bond_lengths_ang": {"H": [1.09, 1.1, 1.1], "Hf": [2.24]}, "binding_energy_eV": {"r²SCAN": 288.43, "HSE06": 288.44, "RPBE": 288.41, "PBEsol": 288.56}, "shifts": [{"from": "free CH4's C bonded to 4 H", "eV": {"r²SCAN": -2.42, "HSE06": -2.4, "RPBE": -2.43, "PBEsol": -2.28}, "initial-state_part_in_r²SCAN_eV": -0.96, "final-state_part_in_r²SCAN_eV": -1.46}], "in_r²SCAN": {"bader_charge_without_and_with_the_hole_e": [-0.43, -1.2]}}], "agreement_of_the_functionals": {"shifts_whose_sign_they_agree_on": 3, "shifts_whose_sign_they_disagree_on": 0, "their_mean_span": "0.24 eV, or 11% of the shifts' mean size"}, "structure": {"about": "In Å. The atoms with lines are numbered.", "atoms": ["Hf1 0.00 0.00 0.00", "C2 -0.23 -1.00 -2.31", "C3 -2.10 0.60 -0.51", "C -1.31 -0.96 1.93", "C -0.32 -1.91 1.57", "C 0.95 -1.35 1.88", "C 0.74 -0.06 2.41", "C -0.66 0.18 2.44", "H -2.37 -1.08 1.81", "H -0.50 -2.89 1.16", "H 1.90 -1.83 1.73", "H 1.50 0.63 2.72", "H -1.13 1.09 2.76", "C 1.80 -1.18 -1.26", "C 0.59 -1.86 -1.55", "C 0.47 0.22 -2.48", "C 1.72 0.10 -1.85", "H 2.64 -1.58 -0.71", "H 0.34 -2.87 -1.26", "H -1.22 -1.21 -2.67", "H 0.09 1.10 -2.98", "H 2.47 0.87 -1.79", "C 0.82 2.07 0.24", "H 0.28 2.61 1.04", "H 0.69 2.64 -0.68", "H 1.88 2.12 0.50", "H -2.78 -0.23 -0.69", "H -2.11 1.21 -1.42", "H -2.53 1.20 0.29"]}, "run_times": ["the ground state of a molecule in VASP, in PBEsol and then RPBE and then r²SCAN and then HSE06 (29 atoms): 278 s on 16 vCPUs (Intel Xeon).", "a core hole of a molecule in VASP, in PBEsol and then RPBE and then r²SCAN and then HSE06, 3 runs (29 atoms): 323 to 385 s each on 16 vCPUs (AMD EPYC, Intel Xeon)."]}